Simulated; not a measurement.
{"formula": "ZrCuGeAs", "space_group": "P4/nmm", "property": "optical response and colour of a metal", "method": {"name": "r²SCAN", "program": "dft", "known_error": "In our tests on 21 metals, its reflectance near 633 nm missed the measured one by 4 percentage points in the median, but by 19 to 28 in copper, TiN and AuAl₂, and in an earlier test by 38 in VN."}, "notes": ["The spectrum is that of independent particles, without local fields or spin–orbit coupling. The free electrons' damping isn't calculated, but taken as 0.1 eV. The transitions between bands are smeared by 0.1 eV, and their lifetimes, which would smooth peaks and dips, are left out.", "A reflectance is a flat surface's at normal incidence, and the colour is that of its mirror reflection in daylight. They and ε are means over polarisations. The film is free-standing and has that mean ε, and the sunlight is AM1.5G. The sphere is far smaller than the wavelength, and a value for a range is a mean over photon energy. The dip is the lowest clear local minimum from 390 to 750 nm, and its place is only rough.", "r²SCAN puts the filled d bands of Cu too high, so any transitions from them begin too low, in a true metal by some tenths of an eV.", "The lowest plasmon is taken as the first energy at which ε₁ rises through zero with an ε₂ under 2, or under 5 if that zero is sharp. The strongest peak of energy loss can lie far higher. Over 8 eV ε₁ often grazes zero, so the plasmon can be many eV wide, and another zero could have counted. Its energy hasn't been tested against measurement."], "values": {"unscreened_plasma_energy_of_free_electrons_eV": 3.08, "least_unscreened_plasma_energy_over_polarisations_eV": 1.77, "polarisation_of_plasmon_and_onset": "across c", "lowest_plasmon_eV": 18.15, "interband_onset_eV": null, "reflectance_percent": {"450 nm": 46, "550 nm": 50, "633 nm": 49, "650 nm": 50}, "permittivity_at_633_nm": {"ε1": 7.1, "ε2": 19}, "dip_in_reflectance": {"wavelength_nm": 450, "reflectance_percent": 46}, "interband_ε2": {"0.5 eV": 46, "0.75 eV": 38, "1 eV": 27, "1.25 eV": 22, "1.5 eV": 22, "2 eV": 19, "3 eV": 16, "5 eV": 11}, "colour_CIELAB": {"L*": 76, "a*": -3, "b*": 2, "C*": 4}, "sunlight_absorbed_by_an_opaque_piece_percent": 47, "daylight_through_a_10_nm_film_percent": 22, "width_of_hyperbolic_range_eV": 0.0, "absorption_of_a_small_sphere_in_water_um2_per_um3": {"400 to 700 nm": 11, "700 to 1350 nm": 4.8}, "mean_interband_ε2_from_800_to_2500_nm": 30}, "structure": {"origin_choice": 2, "cell": {"a": 3.712, "c": 9.669}, "sites": [["Zr", "2c", 0.25, 0.25, 0.2733], ["Cu", "2a", 0.75, 0.25, 0], ["Ge", "2b", 0.75, 0.25, 0.5], ["As", "2c", 0.25, 0.25, 0.8262]], "relaxed_in": "r²SCAN", "starting_structure": "a calculated one from the Materials Project"}, "ground_state": {"method": "r²SCAN", "program": "dft", "energy_above_hull_meV_per_atom": 2, "magnetic_order": "none"}, "notes_on_the_results": {"notes": ["The free electrons' plasma energy is 3.08 eV (3.6 across c and 1.8 along c). The plasmon is given for light polarised across c, where the crystal conducts best. That polarisation's ε₁ first rises through zero at 1.24 eV, but with an ε₂ of 25 that is too damped to count as a plasmon. The lowest zero that is sharp, or has little loss, is the plasmon at 18.15 eV.", "Up to 8 eV, the mean ε₂ of the transitions between bands has a local peak of 47 at 0.5 eV. For light polarised across c, the ε₂ of the transitions between bands is already over 1 at 0.3 eV, the lowest energy that is looked at, so no onset is given. A clear window, in which it stays under 1 just above the plasmon, is looked for only where the plasmon lies under 5 eV.", "The absorption of a small sphere of it in water has no strong, clear peak between 0.5 and 5 eV, but rises to 47 μm² per μm³ by 5 eV. The sphere's plasmon needs ε₁ near −3.5 and a small ε₂.", "From 0.3 eV, the lowest energy that is looked at, to 1.23 eV, ε₁ is negative for one polarisation and positive for another, and that is the widest of several such stretches. But to count as hyperbolic it has to be larger in size than ε₂ in both, and no such range is 0.05 eV wide. Within that stretch it comes nearest at 0.32 eV, where ε is −37 + 89i across c and 11 + 22i along c."]}, "run_times": {"this_property": ["r²SCAN single point with independent-particle optics (8 atoms, 432 k-points, 51 empty bands): 21 min on 4 vCPUs (AMD EPYC)."]}}